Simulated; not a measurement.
{"formula": "RuXeF7", "space_group": "P2_1/c", "property": "band gap", "method": {"name": "HSE06, without phonons or spin–orbit coupling", "program": "dft", "known_error": "In our one test on a magnet of a 4d or 5d metal HSE06's gap was about 2 eV wider than the measured one, and in 44 magnetic insulators of 3d metals it missed by 0.7 eV on average."}, "notes": ["Excitations within a partly filled d shell can absorb light far below this gap.", "Spin–orbit coupling, which is left out, may change this gap.", "Coordinates of k are in the reciprocal axes of the conventional cell.", "The remaining notes are on the crystal's structure and ground state.", "The magnetic orders were compared without spin–orbit coupling, which is strong on Ru, and can change which is lowest.", "r²SCAN+rVV10 can choose the wrong magnetic order, or give one to a crystal that really has none."], "caution": "The crystal's structure or ground state is in some doubt; see the notes after the results.", "values": {"band_gap_eV": 3.59, "gap_type": "direct", "valence_top_at": "zone-boundary point k = (0.5, 0.5, 0)", "conduction_bottom_at": "zone-boundary point k = (0.5, 0.5, 0)", "least_direct_gap_eV": 3.59, "band_gap_with_spin_orbit_eV": null}, "structure": {"cell": {"a": 6.552, "b": 11.589, "c": 9.838, "beta": 127.96}, "sites": [["Ru", "4e", 0.0363, 0.0362, 0.2574], ["Xe", "4e", 0.4149, 0.7286, 0.2327], ["F", "4e", 0.0037, 0.6613, 0.3757], ["F", "4e", 0.0659, 0.5825, 0.8941], ["F", "4e", 0.1325, 0.0612, 0.9312], ["F", "4e", 0.1785, 0.1386, 0.4407], ["F", "4e", 0.3067, 0.5749, 0.3062], ["F", "4e", 0.3523, 0.5001, 0.8132], ["F", "4e", 0.4737, 0.1428, 0.8301]], "relaxed_in": "r²SCAN+rVV10", "starting_structure": "a measured one from the Crystallography Open Database"}, "ground_state": {"method": "r²SCAN+rVV10", "program": "dft", "energy_above_hull_meV_per_atom": 0, "band_gap_eV": 1.94, "band_gap_with_spin_orbit_eV": 1.91, "magnetic_order": "antiferromagnetic"}, "notes_on_the_results": {"notes": ["The valence bands are as high at the zone-boundary point k = (0, 0.5, 0), to within 0.01 eV.", "HSE06 with spin–orbit coupling isn't set up here for magnets. The change that the coupling makes in r²SCAN+rVV10 would leave a gap of 3.56 eV, but what it does to this partly filled shell there needn't hold in HSE06.", "The remaining notes are on the crystal's structure and ground state.", "Its volume ends 8% smaller and its cell's a ends 10% shorter than in the measured structure from which it began. The calculation leaves out thermal and zero-point expansion."]}, "run_times": {"this_property": ["HSE06 single point with band energies (36 atoms, 12 k-points, bands at 7 k-points, spin-polarised): 2.7 min on 32 vCPUs (Intel Xeon)."]}}